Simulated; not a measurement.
{"property": "core-level binding energies and their shifts (XPS)", "surface": "bare GaN(10-10)", "species": "AlMe2(OiPr) (isopropoxodimethylaluminium), adsorbed whole. Its Al is bonded to 1 N of the surface; its O is bonded to 1 Ga of the surface.", "structure_from": "r²SCAN+rVV10 in our DFT code relaxed it, after a search with a learned potential. It's the lowest structure found in which the adsorbate stays whole, but the search also met a lower product of a reaction. In that functional it lies at -3.53 eV from the clean slab and the free adsorbate.", "series": ["Core levels after adsorption of compounds of Al on bare GaN(10-10), changing the ligands", "Core levels after adsorption of AlMe2(OiPr) on the bare nonpolar faces of hexagonal semiconductors, changing the compound"], "slab": "The slab was cut from the bulk crystal, with 4 bilayers and a bare, relaxed back. The lowest 2 are held. Here its cell has 48 Ga, 48 N, Al, 5 C, 13 H and O in all, on 0.99 nm², which makes 1.01 of the added species per nm².", "definition": "A binding energy is the energy that takes one electron out of that atom's core shell, with the other electrons relaxed and the nuclei held, as in the main line of an X-ray photoelectron spectrum (XPS). It counts from the clean face's vacuum level, with the substrate's own lines held where they are on the clean face, as spectra are aligned in practice. A measured spectrum counts from the sample's Fermi level, and so lies several eV lower, so it's the distances between the lines here, the substrate's included, that compare with one. A shift is this line less the other, so that a positive one is a higher binding energy. Its initial-state part is the change in the depth of the shell's Kohn–Sham level without a hole, and its final-state part is the rest, which is negative where the hole is better screened. Satellites, multiplets and vibrations are left out.", "method": "Plane-wave PAW DFT in VASP 6.6.1, in r²SCAN, HSE06 and PBEsol, all on that one structure, with a cutoff of 450 eV, real-space projectors, Gaussian smearing of 0.05 eV, the Γ point, and the Coulomb kernel cut off across the vacuum. The PAW files are Ga_d, N_GW, Al_GW, C, H and O. Each energy is the difference of two self-consistent total energies, with and without the hole (ΔSCF). The hole is spherical and has no spin, and the rest of the core is frozen. The runs have no spin. The electron leaves the slab. Our own classical correction turns the thin slab, with a hole in every cell, into a thick solid with one hole. It treats the hole as a charge in a layered dielectric (after Komsa and Pasquarello, Phys. Rev. Lett. 110, 095505, 2013), whose permittivity is the slab's own answer to a field in r²SCAN. With a hole the bands' fillings are held, with few or no empty bands, so VASP's warnings of too few bands and of their order are expected. The energy is minimised until a step gains under 3 meV, or for at most 16 steps (twice, if those still gain over 30), in PBEsol from the ground state's orbitals, and then in each other functional from the last one's. That aims at the state which grows out of the ground state, though where the hole pulls an empty level down, electrons can drift into it. Charges are Bader's, from critic2, and count the hole's own. They're only a rough guide to a shift, since a hole makes its atom's basin swell, and the border between two atoms of one element moves easily. So a species' gain of Bader electrons overstates what the hole draws from the slab, most of all where its atom is bonded to the surface. A bond here is a distance within about 0.4 Å of the sum of two covalent radii.", "scale": "The calculation gives only differences, so each functional is made to match one measured line of each element, which no shift depends on: Al 2p3/2 at 72.7 eV from the Fermi level in aluminium (as given by Preobrajenski et al., 2021), with HSE06 made to match r²SCAN on AlCl3 gas instead; O 1s at 539.9 eV in H2O gas (as given by Ozaki et al., 2016); C 1s at 290.84 eV in CH4 gas (as given by Wang and Chong, 2025); Ga 2p3/2 at 1116.4 eV from the Fermi level in gallium (as given by the X-Ray Data Booklet), with HSE06 made to match r²SCAN on GaMe3 gas instead; N 1s at 405.52 eV in NH3 gas (as given by Jana and Herbert, 2023). ", "known_errors": "Our lab check was on OH, water and small molecules on oxides, half of them on TiO₂. r²SCAN missed 14 measured shifts between two lines of one element in one sample by 0.30 eV on average, or 11% of their mean size (HSE06 by 0.31 eV and PBEsol by 0.29 eV), and by 1.1 at most, and had the right sign in 14 of the 14 of 0.2 eV or more. It missed 4 distances between lines of unlike elements by 0.34 eV on average, or 0.16% (HSE06 by 0.26 eV and PBEsol by 0.53 eV), and by 0.5 at most. That met our own marks. It had no case like this one, with such a species on this sort of substrate, so these values' errors may be larger. The scale of Al and Ga is set in a metallic crystal, and carries over to other materials less well. On such scales r²SCAN's binding energies of gases were off from measurements by -0.1 to +0.1 eV for Sn, -1.2 to -0.3 eV for Ti, -1.1 to -0.3 eV for Cr, +0.3 to +0.4 eV for Fe and +0.2 to +0.9 eV for Co (at most 0.3%), and no other element was tested. A distance between such a line and another element's has that error too, and shifts between like compounds should be surer. On the molecules by which we chose the PAW files, r²SCAN's shifts differed on average from those of all-electron PySCF, whose whole core relaxes, by 0.15 eV for Al (6%; 6 molecules; 0.09 eV in the final-state part alone), 0.03 eV for O (2%; 8 molecules; 0.05 eV in the final-state part alone), 0.05 eV for C (1%; 10 molecules; 0.03 eV in the final-state part alone), 0.04 eV for Ga (2%; 4 molecules; 0.29 eV in the final-state part alone) and 0.04 eV for N (1%; 8 molecules; 0.02 eV in the final-state part alone). In tests on a few insulators and semiconductors, a line moved by 0.03 eV on average and 0.16 at most with the holes twice as far apart, at the same coverage (21 holes, in PBEsol); by 0.03 eV on average and 0.10 at most with a thicker slab (9 holes, in PBEsol); by 0.01 eV on average and 0.08 at most with a finer k-mesh (15 holes, in PBEsol); by 0.03 eV on average and 0.13 at most with a cutoff of 600 eV and exact projectors (9 holes, in r²SCAN). Between our thin slabs of one compound, the distance of the substrate's own lines from each other varies by up to about 0.4 eV (0.7 in SrTiO₃). No shift of a surface species from a free molecule was checked against measurements, and such a one also has the error of the face's vacuum level. The lines are for this coverage, and include the field of the species in the other cells. In three PBEsol tests outside metals, a quarter of the coverage moved a line by 0.14 to 0.37 eV, or 14 to 27% of the species' change to the vacuum level. A line also depends on its structure: bonds 0.02 Å shorter moved one molecule's Hf 4f by 0.22 eV.", "substrate": {"about": "Its own lines are of a hole on one atom near the clean slab's middle, which is only 5 Å under its outermost atoms, moved by their initial-state shifts to the mean of that element's atoms there.", "binding_energy_eV": {"Ga 2p3/2": {"r²SCAN": 1121.56, "HSE06": 1121.52, "PBEsol": 1121.49}, "N 1s": {"r²SCAN": 401.79, "HSE06": 401.79, "PBEsol": 402.08}}, "electronic_permittivity_in_the_slab's_middle_in_r²SCAN": 6.0, "change_of_the_vacuum_level_from_the_clean_face's_in_r²SCAN_eV": -0.06}, "lines": [{"line": "Al 2p3/2", "atom": "Al1", "which_is": "Al in AlMe2(OiPr), bonded to O and 2 C, and to N of the surface", "atoms_like_it_with_itself": 1, "bond_lengths_ang": {"O": [1.86], "C": [1.97, 1.97], "surface N": [1.93]}, "height_over_the_clean_face's_outermost_heavy_atom_ang": 1.9, "binding_energy_eV": {"r²SCAN": 77.52, "HSE06": 77.42, "PBEsol": 77.45}, "shifts": [{"from": "free AlMe2(OiPr)'s Al bonded to O and 2 C", "eV": {"r²SCAN": -1.92, "HSE06": -2.01, "PBEsol": -1.93}, "initial-state_part_in_r²SCAN_eV": -0.38, "final-state_part_in_r²SCAN_eV": -1.54}], "in_r²SCAN": {"bader_charge_without_and_with_the_hole_e": [2.35, 2.52], "species'_gain_of_bader_electrons_with_the_hole": 0.24, "correction_for_the_hole's_images_already_included_eV": 3.61}}, {"line": "O 1s", "atom": "O2", "which_is": "O in AlMe2(OiPr), bonded to C and Al, and to Ga of the surface", "atoms_like_it_with_itself": 1, "bond_lengths_ang": {"C": [1.46], "Al": [1.86], "surface Ga": [1.93]}, "height_over_the_clean_face's_outermost_heavy_atom_ang": 1.7, "binding_energy_eV": {"r²SCAN": 536.73, "HSE06": 536.67, "PBEsol": 536.83}, "shifts": [{"from": "free AlMe2(OiPr)'s O bonded to C and Al", "eV": {"r²SCAN": -0.07, "HSE06": -0.08, "PBEsol": -0.09}, "initial-state_part_in_r²SCAN_eV": 1.52, "final-state_part_in_r²SCAN_eV": -1.59}], "in_r²SCAN": {"bader_charge_without_and_with_the_hole_e": [-1.33, -0.79], "species'_gain_of_bader_electrons_with_the_hole": 0.2, "correction_for_the_hole's_images_already_included_eV": 3.59}}, {"line": "C 1s", "atom": "C3", "which_is": "C in AlMe2(OiPr), bonded to 3 H and Al", "atoms_like_it_with_itself": 2, "bond_lengths_ang": {"H": [1.09, 1.1, 1.1], "Al": [1.97]}, "height_over_the_clean_face's_outermost_heavy_atom_ang": 2.9, "binding_energy_eV": {"r²SCAN": 287.77, "HSE06": 287.78, "PBEsol": 287.86}, "shifts": [{"from": "free AlMe2(OiPr)'s C bonded to 3 H and Al", "eV": {"r²SCAN": -1.81, "HSE06": -1.83, "PBEsol": -1.82}, "initial-state_part_in_r²SCAN_eV": -0.51, "final-state_part_in_r²SCAN_eV": -1.3}], "in_r²SCAN": {"bader_charge_without_and_with_the_hole_e": [-0.71, -1.36], "species'_gain_of_bader_electrons_with_the_hole": 0.11, "correction_for_the_hole's_images_already_included_eV": 3.76}}, {"line": "C 1s", "atom": "C4", "which_is": "C in AlMe2(OiPr), bonded to H, O and 2 C", "atoms_like_it_with_itself": 1, "bond_lengths_ang": {"H": [1.1], "O": [1.46], "C": [1.51, 1.51]}, "height_over_the_clean_face's_outermost_heavy_atom_ang": 3.0, "binding_energy_eV": {"r²SCAN": 291.36, "HSE06": 291.39, "PBEsol": 291.36}, "shifts": [{"from": "free AlMe2(OiPr)'s C bonded to H, O and 2 C", "eV": {"r²SCAN": -0.54, "HSE06": -0.54, "PBEsol": -0.58}, "initial-state_part_in_r²SCAN_eV": 0.71, "final-state_part_in_r²SCAN_eV": -1.25}], "in_r²SCAN": {"bader_charge_without_and_with_the_hole_e": [0.48, -0.59], "species'_gain_of_bader_electrons_with_the_hole": 0.14, "correction_for_the_hole's_images_already_included_eV": 3.76}}, {"line": "C 1s", "atom": "C5", "which_is": "C in AlMe2(OiPr), bonded to 3 H and C", "atoms_like_it_with_itself": 2, "bond_lengths_ang": {"H": [1.09, 1.09, 1.09], "C": [1.51]}, "height_over_the_clean_face's_outermost_heavy_atom_ang": 3.1, "binding_energy_eV": {"r²SCAN": 289.5, "HSE06": 289.5, "PBEsol": 289.49}, "shifts": [{"from": "free AlMe2(OiPr)'s C bonded to 3 H and C", "eV": {"r²SCAN": -0.79, "HSE06": -0.8, "PBEsol": -0.83}, "initial-state_part_in_r²SCAN_eV": 0.43, "final-state_part_in_r²SCAN_eV": -1.22}], "in_r²SCAN": {"bader_charge_without_and_with_the_hole_e": [-0.02, -1.12], "species'_gain_of_bader_electrons_with_the_hole": 0.11, "correction_for_the_hole's_images_already_included_eV": 3.8}}, {"line": "Ga 2p3/2", "atom": "Ga6", "which_is": "surface Ga bonded to 3 N, and to O of the species", "atoms_like_it_with_itself": 1, "bond_lengths_ang": {"N": [1.86, 1.96, 1.96], "species O": [1.93]}, "height_over_the_clean_face's_outermost_heavy_atom_ang": 0.0, "binding_energy_eV": {"r²SCAN": 1121.73, "HSE06": 1121.72, "PBEsol": 1121.64}, "shifts": [{"from": "the substrate's own line", "eV": {"r²SCAN": 0.16, "HSE06": 0.2, "PBEsol": 0.15}, "initial-state_part_in_r²SCAN_eV": -0.09, "final-state_part_in_r²SCAN_eV": 0.25}], "in_r²SCAN": {"bader_charge_without_and_with_the_hole_e": [1.67, 2.01], "correction_for_the_hole's_images_already_included_eV": 3.27}}, {"line": "N 1s", "atom": "N7", "which_is": "surface N bonded to 3 Ga, and to Al of the species", "atoms_like_it_with_itself": 1, "bond_lengths_ang": {"Ga": [1.86, 1.97, 1.97], "species Al": [1.93]}, "height_over_the_clean_face's_outermost_heavy_atom_ang": 0.1, "binding_energy_eV": {"r²SCAN": 401.91, "HSE06": 401.95, "PBEsol": 402.16}, "shifts": [{"from": "the substrate's own line", "eV": {"r²SCAN": 0.12, "HSE06": 0.16, "PBEsol": 0.08}, "initial-state_part_in_r²SCAN_eV": -0.06, "final-state_part_in_r²SCAN_eV": 0.18}], "in_r²SCAN": {"bader_charge_without_and_with_the_hole_e": [-1.74, -1.43], "correction_for_the_hole's_images_already_included_eV": 3.26}}], "agreement_of_the_functionals": {"shifts_whose_sign_they_agree_on": 5, "shifts_whose_sign_they_disagree_on": 0, "other_shifts_within_0.1_eV_of_zero_in_one_or_more": 2, "their_mean_span": "0.05 eV, or 6% of the shifts' mean size"}, "clean_face's_top_atoms'_binding_energies_in_r²SCAN_eV": ["N bonded to 3 Ga, 0.0 Å deep: 400.98", "Ga bonded to 3 N, 0.3 Å deep: 1122.21", "Ga bonded to 4 N, 0.8 Å deep: 1121.22", "N bonded to 4 Ga, 0.9 Å deep: 402.21"], "structure": {"about": "In Å, with z along the outward normal. The atoms with lines are numbered, and the rest of the species and the slab's nearest atoms follow.", "cell_ang": [[10.845, 0.0, 0.0], [-4.937, 9.095, 0.0], [0.0, 0.0, 24.0]], "atoms": ["Al1 0.00 0.00 0.00", "O2 -0.88 1.62 -0.23", "C3 1.70 0.30 0.94", "C4 -1.23 2.27 1.03", "C5 -0.50 3.59 1.14", "Ga6 -1.33 2.45 -1.91", "N7 0.24 -0.45 -1.86", "H 2.36 -0.58 0.87", "H 1.53 0.43 2.02", "H 2.29 1.14 0.58", "C -1.17 -1.27 0.94", "H -0.79 -2.30 0.86", "H -2.20 -1.31 0.58", "H -1.19 -1.06 2.02", "C -2.73 2.38 1.14", "H -3.01 2.81 2.11", "H -3.20 1.40 1.06", "H -3.13 3.03 0.36", "H -0.86 1.59 1.81", "H 0.58 3.44 1.05", "H -0.84 4.28 0.36", "H -0.69 4.05 2.11", "Ga 1.12 -2.06 -2.20", "N -2.22 4.08 -1.91", "N 0.40 2.56 -2.82", "N -2.36 1.06 -2.82", "Ga 1.36 0.89 -2.77", "Ga -1.49 -0.66 -2.77", "N 3.04 1.06 -1.97", "N -2.55 -1.98 -1.97", "N 0.57 5.60 -1.94", "N -5.01 2.58 -1.94", "Ga -1.13 5.36 -2.73", "Ga -3.88 3.87 -2.73", "Ga 1.42 4.02 -2.19", "Ga -4.14 1.00 -2.19", "Ga 0.08 3.15 -4.69", "Ga -2.68 1.65 -4.69", "N 2.88 -1.99 -2.82", "N 0.10 -3.50 -2.82", "N 1.63 0.29 -4.66", "N -1.13 -1.21 -4.66", "Ga -1.69 -3.55 -2.19", "Ga 3.90 -0.52 -2.19"]}, "run_times": ["the ground state of a slab in VASP, in PBEsol and then r²SCAN and then HSE06, with its answer to a field (116 atoms): 1,403 s on 16 vCPUs (Intel Xeon).", "a core hole of a slab in VASP, in PBEsol and then r²SCAN and then HSE06, 7 runs (116 atoms): 908 to 1,433 s each on 16 vCPUs (AMD EPYC, Intel Xeon)."]}